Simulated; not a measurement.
{"formula": "Au2In2Bi", "space_group": "Cmc2_1", "property": "Mössbauer parameters", "of": {"nucleus": "197Au"}, "method": {"name": "r²SCAN", "program": "dft", "known_error": "Those of linear gold(I) were 11 to 38% too small, and those of square-planar gold(III) up to 1.9 mm/s off, most of all where the measured one is near zero."}, "notes": ["Spin–orbit coupling is left out, which can move the gradients at and beside Au, In and Bi. In our tests it moved some heavy elements' by next to nothing, and Bi's in Bi₂Se₃ by over half.", "The line was fitted to shifts from −1.47 to +2.45 mm/s, so one outside that range may be further off."], "structure": {"cell": {"a": 4.224, "b": 19.203, "c": 5.844}, "sites": [["Au", "4a", 0, 0.1506, 0], ["Au", "4a", 0, 0.329, 0.1572], ["In", "4a", 0, 0.2737, 0.7093], ["In", "4a", 0, 0.4542, 0.453], ["Bi", "4a", 0, 0.0869, 0.4444]], "relaxed_in": "r²SCAN", "starting_structure": "a calculated one from the Alexandria database"}, "values": {"sites": {"Au1": {"isomer_shift_mm_per_s": null, "quadrupole_splitting_mm_per_s": 0.88, "Vzz_1e21_V_per_m2": 8.29, "asymmetry": 0.07, "Vzz_axis": "at 49° to its shortest bond (to In)"}, "Au2": {"isomer_shift_mm_per_s": null, "quadrupole_splitting_mm_per_s": 0.74, "Vzz_1e21_V_per_m2": 6.5, "asymmetry": 0.68, "Vzz_axis": "along b"}}}, "ground_state": {"method": "r²SCAN", "program": "dft", "energy_above_hull_meV_per_atom": 87, "magnetic_order": "none"}, "notes_on_the_results": {"notes": ["The parameters are for atoms at rest. Velocities are for the γ ray of 77.3 keV. The splitting has the sign of eQVzz, for the ground level's tabulated quadrupole moment Q of +547 mb (Stone, IAEA, INDC(NDS)-0833, 2021). A site's number counts its element's sites in the structure's order.", "At Au1 the isomer shift comes out as +2.91 mm/s.", "At Au2 the isomer shift comes out as +2.89 mm/s.", "By Löwdin's projections in the DFT code, Au1's d orbitals hold 9.64 electrons, and dxy + dx²−y² − (dxz + dyz)/2 − dz² is −0.02, with z along the axis of Vzz; Au2's d orbitals hold 9.65 electrons, and dxy + dx²−y² − (dxz + dyz)/2 − dz² is −0.01, with z along the axis of Vzz. These counts move charge from anions to cations, so they compare only between sites with like neighbours, and to about 0.03 electron. A positive imbalance makes Vzz more positive, but uneven p orbitals, which aren't counted, often outweigh it.", "The isomer shift is against a source in Pt, from the density at the nucleus by a straight line that is fitted to the measured shifts of 12 sites. It misses those by nearly a fifth of their range, so the shift isn't given as a value."]}, "run_times": {"this_property": ["r²SCAN single point with electric field gradients (10 atoms, 1,800 k-points): 1.9 min on 16 vCPUs (Intel Xeon).", "r²SCAN single point with electric field gradients on a coarser k-mesh as a check (10 atoms, 900 k-points): 62 s on 4 vCPUs (Intel Xeon).", "r²SCAN single point (10 atoms, 400 k-points): 83 s on 4 vCPUs (AMD EPYC).", "Together these used 40 vCPU-minutes."]}}